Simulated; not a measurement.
{"formula": "Ga4SnSe7", "space_group": "Pc", "property": "relaxed structure and ground state", "method": {"name": "B3LYP", "program": "dft", "in_general": "The crystal is relaxed with density functional theory in a plane-wave PAW code, using B3LYP, a hybrid functional that was fitted to molecules, with a fifth of exact exchange, with spin. DFT starts from a learned potential's guess (PET-MAD or PET-OMat) where that lies near the starting structure, and from the starting structure too where the guess goes far. A few collinear magnetic orders are tried wherever a moment survives, and the relaxation keeps the starting symmetry unless such an order lowers it. All this is at 0 K, for perfectly ordered crystals, without zero-point energy, spin–orbit coupling, a Hubbard U or long-range dispersion forces. Here r²SCAN relaxes each crystal first and searches its magnetic orders. B3LYP then relaxes it again on a coarser k-mesh, and its energy is corrected to the usual mesh by the change that r²SCAN shows between the two. In HSE06, where we tested it, that leaves an error of about 2 meV per atom in an insulator, and up to 20 in a metal. Where both functionals give a crystal no moments and a gap of over 0.15 eV, and r²SCAN shows that the coarser mesh displaces its structure, that is corrected in the same way."}, "values": {"volume_Å3_per_atom": 29.41, "density_g_per_cm3": 4.47, "formation_energy_eV_per_atom": -0.686, "band_gap_eV": 2.62, "least_direct_gap_eV": 2.69, "magnetic_order": "none"}, "structure": {"cell": {"a": 7.837, "b": 6.922, "c": 13.515, "beta": 105.64}, "sites": [["Ga", "2a", 0, 0.0521, 0], ["Ga", "2a", 0.2434, 0.43, 0.5029], ["Ga", "2a", 0.3612, 0.2441, 0.2365], ["Ga", "2a", 0.4958, 0.0646, -0.0009], ["Sn", "2a", 0.8348, 0.3426, 0.1885], ["Se", "2a", 0.0871, 0.0561, 0.189], ["Se", "2a", 0.2111, 0.2379, 0.9254], ["Se", "2a", 0.3656, 0.4272, 0.6852], ["Se", "2a", 0.4708, 0.2665, 0.4294], ["Se", "2a", 0.59, 0.0469, 0.1884], ["Se", "2a", 0.7307, 0.2505, 0.9583], ["Se", "2a", 0.9579, 0.2753, 0.4357]], "relaxed_in": "B3LYP", "starting_structure": "a measured one from the Crystallography Open Database", "before_relaxation": {"space_group": "Pc", "cell": {"a": 7.577, "b": 6.666, "c": 13.023, "beta": 106.68}, "sites": [["Ga", "2a", 0, 0.0616, 0], ["Ga", "2a", 0.2491, 0.4235, 0.5075], ["Ga", "2a", 0.3723, 0.2482, 0.2421], ["Ga", "2a", 0.5039, 0.0732, 0.0023], ["Sn", "2a", 0.8464, 0.3718, 0.1912], ["Se", "2a", 0.09, 0.0601, 0.1941], ["Se", "2a", 0.2121, 0.2449, 0.9241], ["Se", "2a", 0.3688, 0.412, 0.6948], ["Se", "2a", 0.4854, 0.2689, 0.439], ["Se", "2a", 0.6092, 0.056, 0.1958], ["Se", "2a", 0.7288, 0.2666, 0.9505], ["Se", "2a", 0.9546, 0.2755, 0.4351]]}}, "measured": ["Measured at an unlisted temperature: a = 7.577 Å, b = 6.666 Å, c = 13.023 Å and β = 106.68° (Luo et al., Chemistry of Materials, 2014; COD 4001921). The relaxed volume is 12.1% larger. In the measured cell, the relaxed fractional coordinates put every atom within 0.20 Å of its measured place."], "notes_on_the_results": {"notes": ["Relaxed Ga₄SnSe₇: space group Pc, 24 atoms in the primitive cell, 29.41 Å³ per atom, 4.47 g/cm³", "Neighbours: Ga1, Ga2, Ga3 and Ga4 have 4 Se at 2.38 to 2.53 Å [GaSe₄ tetrahedron, angles 102 to 121°]. Sn has 4 Se at 2.80 to 3.25 Å [SnSe₄, all to one side, with angles of 81 to 160°]. Se1, Se5 and Se6 have 2 Ga at 2.43 to 2.48 Å (102 to 108° apart) and 1 Sn at 2.80 to 3.06 Å. Se2 and Se4 have 3 Ga at 2.47 to 2.53 Å. Se3 has 2 Ga at 2.38 and 2.39 Å (105° apart). Se7 has 2 Ga at 2.42 and 2.43 Å (105° apart) and 1 Sn at 3.25 Å. The shortest Ga–Sn distance is 3.69 Å and Ga–Ga 3.79 Å.", "Formation energy: −0.686 eV per atom, from α-Ga (space group Cmce), grey Sn (space group Fd-3m) and trigonal Se (space group P3_121).", "Magnetism: no moments.", "r²SCAN had relaxed the crystal to 27.14 Å³ per atom.", "Band gap (B3LYP): 2.62 eV, indirect, from a point near k = (0.32, 0, −0.37) to Γ. At their nearest, the two edges' k-points lie 0.28 Å⁻¹ apart. The least direct gap is 2.69 eV, at Γ. On this structure r²SCAN's gap is 1.85 eV, and its least direct gap is 1.94 eV. Here k is in the reciprocal axes of the conventional cell."]}, "run_times": {"this_calculation": ["The learned potential PET-MAD, first guess at the structure, which DFT may not use (24 atoms): 11 s on 4 vCPUs (AMD EPYC).", "r²SCAN single point, 3 runs (24 atoms): from 21 s (60 k-points) to 27 s (72 k-points) on 16 vCPUs (AMD EPYC), summing to 70 s.", "r²SCAN single point (24 atoms, 12 k-points): 16 s on 4 vCPUs (AMD EPYC).", "r²SCAN relaxation (24 atoms, 18 k-points, 9 steps): 28 s on 16 vCPUs (AMD EPYC).", "B3LYP relaxation (24 atoms, 12 k-points, 9 steps): 1.8 min on 32 vCPUs (AMD EPYC).", "r²SCAN single point with band energies, 3 runs (24 atoms, 12 k-points): from 12 s (bands at 11 k-points) to 31 s (bands at 60 k-points) on 16 vCPUs (AMD EPYC), summing to 66 s.", "B3LYP single point with band energies (24 atoms, 12 k-points, bands at 4 k-points): 83 s on 32 vCPUs (Intel Xeon).", "Together these used 2.4 vCPU-hours."]}}